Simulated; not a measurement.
{"formula": "AlSnF5", "space_group": "Immm", "property": "orbital make-up of the electronic states", "method": {"name": "r²SCAN, with Löwdin's projections of the states", "program": "our DFT code", "known_error": "In our tests on 61 crystals, our DFT code and VASP agreed within 0.05 eV on a centre and 1 point on a share nine times in ten, but another choice of orbitals often changes a share by 10 to 60% of itself, and typically moves a centre by 0.1 eV, or by 0.3 for an early metal's d and 0.7 for a metal's p."}, "notes": ["Our DFT code projects the states on free atoms' orbitals, made orthogonal by Löwdin's method, and our own script averages over energy, so counts and shares are approximate.", "A shell's centre is the mean energy of the middle 80% of its filled states, over all its element's atoms, and its marks are the means around their 10% and 90% points. Its count includes its share of the bonds, so a formally empty shell has one too.", "What a shell has below the lowest energy that is counted, as in the 2s bands of N, O and F, is left out, so its count can be short.", "Energies are from the valence-band top, and states are counted down to −12 eV, or −17 for Sn 5s. A shell may have gaps between its marks, so its centre is a mean and needn't be a level. Weight in a distant band can pull a mark far out, and the centre too.", "The shares of the highest filled and the lowest empty state are means over any states that are degenerate with them. Those within 0.3 eV can differ, since a flatter band nearby can outweigh that state.", "The rest of the states lies in shells that aren't named, such as most elements' outer s, or in no orbital, as between the atoms.", "These states are calculated without spin–orbit coupling, which would split Sn 5p.", "The remaining notes are on the crystal's structure and ground state.", "The gap of a halide in r²SCAN is typically 25 to 35% too narrow, by our tests."], "values": {"filled_shells": {"Al 3p": {"electrons_per_atom": 0.5, "centre_eV": -5.31, "lower_mark_eV": -6.7, "upper_mark_eV": -2.6}, "Sn 5s": {"electrons_per_atom": 1.9, "centre_eV": -3.01, "lower_mark_eV": -7.4, "upper_mark_eV": -0.1}, "Sn 5p": {"electrons_per_atom": 0.6, "centre_eV": -5.03, "lower_mark_eV": -6.3, "upper_mark_eV": -3.4}, "F 2p": {"electrons_per_atom": 5.7, "centre_eV": -4.14, "lower_mark_eV": -6.4, "upper_mark_eV": -2.6}}, "shares_within_0.3_eV_of_the_valence_band_top_percent": {"Sn 5s": 55, "F 2p": 40, "Al 3p": 1, "Sn 5p": 1, "the rest": 3}, "shares_within_0.3_eV_of_the_conduction_band_bottom_percent": {"Sn 5p": 83, "F 2p": 4, "Al 3p": 1, "the rest": 12}, "shares_of_the_highest_filled_state_percent": {"Sn 5s": 56, "F 2p": 41, "the rest": 2}, "shares_of_the_lowest_empty_state_percent": {"Sn 5p": 83, "F 2p": 3, "the rest": 14}}, "structure": {"cell": {"a": 3.73, "b": 6.815, "c": 8.168}, "sites": [["Al", "2a", 0, 0, 0], ["Sn", "2c", 0.5, 0.5, 0], ["F", "2b", 0, 0.5, 0.5], ["F", "4g", 0, 0.2676, 0], ["F", "4i", 0, 0, 0.2168]], "relaxed_in": "r²SCAN", "starting_structure": "a calculated one from the Materials Project"}, "ground_state": {"method": "r²SCAN", "program": "our DFT code", "energy_above_hull_meV_per_atom": 97, "magnetic_order": "none"}, "run_times": {"this_property": ["Our DFT code, r²SCAN single point with density of states (7 atoms, 8×8×8 k-mesh, 17×17×17 k-mesh for the density of states): 14 s on 16 vCPUs (AMD EPYC)."]}}